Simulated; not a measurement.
{"formula": "Ca5VO6", "space_group": "C2/m", "property": "Bader charges", "method": {"name": "r²SCAN+U (U = 1 eV on V), with Bader's analysis of the density", "program": "our DFT code", "known_error": "In our tests on over 100 crystals, our DFT code's and VASP's mean charges of an element differed by 0.01 e in the median, and by about 0.3 e at most, in perchlorates, where our DFT code's match a calculation with all the electrons."}, "notes": ["A Bader charge is not an oxidation state: in a salt it's usually smaller, and in an alloy it also counts how the atoms share the space.", "Our own script averages the atoms' charges, and gives any maximum of the density on a bond between two like atoms of a non-metal or metalloid to those atoms.", "The remaining notes are on the crystal's structure and ground state.", "In our tests on oxides, the gap in r²SCAN with a U missed measured ones by 0.5 eV on average, and was about as often too wide as too narrow.", "r²SCAN+U can choose the wrong magnetic order, or give one to a crystal that really has none."], "caution": "The crystal's structure or ground state is in some doubt; see the notes after the results.", "structure": {"cell": {"a": 5.77, "b": 9.994, "c": 5.762, "beta": 109.48}, "sites": [["Ca", "2a", 0, 0, 0], ["Ca", "4g", 0, 0.3354, 0], ["Ca", "4h", 0, 0.167, 0.5], ["V", "2d", 0, 0.5, 0.5], ["O", "4i", 0.2591, 0, 0.7425], ["O", "8j", 0.2426, 0.339, 0.7448]], "relaxed_in": "r²SCAN+U (U = 1 eV on V)", "starting_structure": "a calculated one from the Alexandria database"}, "values": {"mean_charges_e": {"Ca": 1.51, "V": 1.47, "O": -1.51}, "mean_basin_volumes_Å3": {"Ca": 11.3, "V": 11.2, "O": 14.8}}, "ground_state": {"method": "r²SCAN+U", "program": "our DFT code", "energy_above_hull_meV_per_atom": 28, "magnetic_order": "antiferromagnetic"}, "notes_on_the_results": {"notes": ["The remaining notes are on the crystal's structure and ground state.", "The lowest calculated mixture of competing phases rests on the fitted energy of V, with which that metal's compounds are usually off by 0.1 eV for each of its atoms, and seldom by over 0.3. Alloys and other metal-rich compounds of V are left out in r²SCAN+U, and one of them might lower the mixture."]}, "run_times": {"this_property": ["Our DFT code, r²SCAN+U single point with Bader charges (24 atoms, 147 k-points, spin-polarised): 43 s on 16 vCPUs (AMD EPYC)."]}}